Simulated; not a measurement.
{"formula": "LiGeBS4", "space_group": "I-4", "property": "band gap", "method": {"name": "HSE06, without phonons or spin–orbit coupling, but for the values that name the coupling", "program": "dft", "known_error": "In our tests on 150 semiconductors to which it gave 1 to 4 eV, HSE06 missed the measured gap by 0.3 eV on average, and was up to about 1 eV too narrow in ionic ones."}, "notes": ["HSE06's band edges were sought on its k-mesh, at points where the ground state's bands lie at or near their edges, and where its own levels pointed to a narrower gap. So a place that symmetry doesn't fix is usually taken from those bands, and is only rough.", "Coordinates of k are in the reciprocal axes of the conventional cell."], "structure": {"cell": {"a": 5.559, "c": 8.654}, "sites": [["Li", "2a", 0, 0, 0], ["Ge", "2b", 0, 0, 0.5], ["B", "2c", 0, 0.5, 0.25], ["S", "8g", 0.1997, 0.2718, 0.3588]], "relaxed_in": "r²SCAN", "starting_structure": "a calculated one from the Open Quantum Materials Database"}, "values": {"band_gap_eV": 3.68, "gap_type": "indirect", "valence_top_at": "Γ", "conduction_bottom_at": "zone-boundary point k = (0, 0, 1)", "least_direct_gap_eV": 4.09, "least_direct_gap_at": "near k = (0.18, 0, 1)", "band_gap_with_spin_orbit_eV": 3.67}, "ground_state": {"method": "r²SCAN", "program": "dft", "energy_above_hull_meV_per_atom": 3, "band_gap_eV": 2.98, "magnetic_order": "none"}, "notes_on_the_results": {"notes": ["The gap with spin–orbit coupling is HSE06's, less the 0.01 eV that the coupling takes from the gap in r²SCAN on this structure."]}, "run_times": {"this_property": ["HSE06 single point with band energies (7 atoms, 4×4×4 k-mesh, bands at 2 k-points): 14 s on 16 vCPUs (Intel Xeon).", "r²SCAN+SOC single point with band energies (7 atoms, 4×4×4 k-mesh, with a search for the band edges over many further k-points): 9 s on 16 vCPUs (Intel Xeon).", "Together these used 6.1 vCPU-minutes.", "Of these, the runs added for a study of the band edges with spin–orbit coupling (methods run: r²SCAN+SOC) used 2.4 vCPU-minutes.", "A calculation may also rest on runs that weren't added for it."]}}